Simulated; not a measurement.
{"material": "ZrIr₂ on In₂AsP(001)", "family": "metallic compounds on III–V and II–VI semiconductors", "design": {"semiconductor": "In2AsP", "face": "(001)", "contact": "ZrIr2"}, "name": "ZrIr₂ on In₂AsP(001)", "semiconductor": "In2AsP", "semiconductor_face": "(001)", "contact": "ZrIr2", "contact_structure": "relaxed from COD 1522490", "contact_space_group": "Fd-3m", "spin": "none, so any magnetic order is left out", "terminating_element": null, "segregated_element": null, "method": "Periodic cells of alternating semiconductor and contact, each with two interfaces and its own orientation of the contact, which takes the strain. The learned potential PET-MAD chose each cell's endings and arrangement. Our DFT code then relaxed all but the semiconductor's middle in r²SCAN (PAW, 480 eV). A barrier joins r²SCAN's Fermi level to the bulk's HSE06 band edges through the electrostatic potential in that middle, with spin–orbit coupling in the valence edge. It and the interface energy are means of the cell's two interfaces. The interface energy is against the bulk semiconductor and the strained contact, whose strain energy is the learned potential's, at the chemical potentials given, which are in the middle of any range that is left free, and against the pure element for any added atoms. That with no reservoir has each cell at the potentials that favour it least, of those that the two crystals allow with the difference between the two mixed elements held as given. A relaxation has settled once its forces are under 0.12 eV/Å and the next step promises under 0.03 eV, or once they are under 0.35 eV/Å and two steps have gained under 0.03 eV.", "check_against_measurements": {"summary": "This method failed its comparison with measurements on such contacts. Against 47 published barriers of cleanly laid contacts on III–V crystals, nearly all pure metals and two on an antimony-covered face, it was 0.30 eV off (root mean square), and 0.19 eV too low on average. The difference between two contacts on one crystal was 0.22 eV off, which is worse than the 0.17 eV of predicting none, though the difference between two semiconductors under one metal did beat that. These compounds, the ordered alloys and interface energies are unchecked. So these values are this method's, and aren't known to be a real contact's.", "properties": {}}, "notes": ["arsenic's chemical potential is against its layers as r²SCAN relaxed them, which lie much further apart than in grey arsenic", "every interface is clean and at 0 K; the search lets the outer 3 to 4 Å of each crystal mix, which for a reactive metal can take up most or all of the contact, as that may be only 11 Å thick", "the search is short and can miss the lowest arrangement, and the barriers have no image lowering or band bending", "the k-mesh is shifted to leave out the zone's centre, so states at a band's very edge aren't sampled; a negative barrier means that the Fermi level lies in the band, and its size is rough", "VASP supplied the band edges' small steps from the k-mesh to the true extrema, and the spin–orbit shift", "the two mixed elements' chemical potentials differ as the energies of formation of InAs and InP do, or as nearly as the contact allows", "In₂AsP is an ordered crystal, which stands for the alloy with equal parts"], "caution": "Some of these results are doubtful; see the notes after them.", "electron_barrier_eV": -0.05, "hole_barrier_eV": 0.8, "hse06_band_gap_eV": 0.75, "interface_energy_J_per_m2": 0.51, "interface_energy_with_no_reservoir_J_per_m2": 0.98, "values_are": "means over the cells", "cells_without_a_result": 0, "barrier_standard_error_eV": 0.1, "barrier_standard_error_is": "from the 0.14 eV by which such a contact's cells usually scatter", "chemical_potentials_against_the_elements_eV": {"In": -0.37, "As": -0.39, "P": -0.37, "Zr": -1.12, "Ir": -0.56}, "cells": [{"contact_face": "(110)", "contact_strains_percent": [-0.4, -6.1], "area_angstrom2": 108.3, "formula": "As32In54Ir52P30Zr31", "electron_barrier_eV": -0.11, "hole_barrier_eV": 0.86, "interface_energy_J_per_m2": 0.45, "k_mesh": [4, 2, 1], "largest_force_eV_per_angstrom": 0.097, "relaxation_settled": true, "thickest_mixed_layer_angstrom": 1.5, "contact_atoms": 83, "contact_atoms_over_3.6_angstrom_from_the_semiconductors": 43, "structure_from_the_learned_potential": {"lattice_angstrom": [[0.0, 8.496, 0.0], [-12.742, 0.0, 0.0], [-3.097, -0.398, 40.857]], "species": ["Ir", "Ir", "Ir", "Zr", "Zr", "Ir", "Zr", "Zr", "Zr", "Ir", "Ir", "Zr", "Ir", "Ir", "Ir", "Ir", "Ir", "Ir", "Ir", "Ir", "Zr", "Zr", "Zr", "Zr", "Ir", "Zr", "Zr", "Ir", "Ir", "Ir", "P", "P", "P", "P", "P", "P", "Zr", "In", "In", "In", "In", "In", "In", "As", "As", "As", "As", "As", "As", "In", "In", "In", "In", "In", "In", "P", "P", "P", "P", "P", "P", "In", "In", "In", "In", "In", "In", "As", "As", "As", "As", "As", "As", "In", "In", "In", "In", "In", "In", "P", "P", "P", "P", "P", "P", "In", "In", "In", "In", "In", "In", "As", "As", "As", "As", "As", "As", "In", "In", "In", "In", "In", "In", "P", "P", "P", "P", "P", "P", "In", "In", "In", "In", "In", "In", "As", "As", "As", "As", "As", "As", "In", "In", "In", "In", "In", "In", "P", "P", "P", "P", "P", "P", "In", "In", "In", "In", "In", "In", "As", "As", "As", "As", "As", "As", "Ir", "Ir", "Ir", "Ir", "Zr", "Zr", "Zr", "As", "Zr", "Zr", "Zr", "As", "Ir", "Ir", "Ir", "Ir", "Ir", "Ir", "Ir", "Ir", "Ir", "Ir", "Ir", "Ir", "Zr", "Zr", "Zr", "Zr", "Zr", "Zr", "Ir", "Ir", "Ir", "Ir", "Ir", "Ir", "Ir", "Ir", "Ir", "Ir", "Ir", "Ir", "Zr", "Zr", "Zr", "Zr", "Zr", "Zr", "Ir", "Ir", "Ir", "Ir", "Ir", "Ir"], "cartesian_positions_angstrom": [[-1.314, 3.98, -17.912], [-5.529, 1.163, -17.991], [-9.799, 6.841, -17.879], [-9.249, 4.034, -18.011], [-10.306, 1.107, -17.952], [-11.942, 5.415, -17.471], [-0.804, 1.192, -17.878], [-5.018, 6.835, -17.906], [-5.996, 3.928, -17.836], [-7.649, 8.265, -17.478], [-3.451, 2.605, -17.371], [-1.735, 6.76, -17.83], [-3.453, 0.127, -16.657], [-11.928, 2.988, -16.626], [-11.916, 7.836, -16.51], [-3.264, 5.032, -16.389], [-7.687, 5.786, -16.685], [-7.454, 2.154, -16.397], [-9.755, 2.582, -15.359], [-5.569, 5.518, -15.212], [-10.2, 5.378, -15.338], [-9.202, -0.083, -15.187], [-1.684, 2.774, -15.245], [-5.958, -0.106, -15.28], [-1.347, -0.041, -15.108], [-5.059, 2.917, -14.919], [-0.735, 5.808, -14.893], [-11.851, 1.229, -14.453], [-7.811, 4.097, -14.43], [-3.574, 7.024, -14.418], [-11.395, 7.382, -14.219], [-3.475, 0.873, -14.385], [-7.639, 6.408, -14.365], [-3.156, 4.768, -14.053], [-11.957, 3.605, -14.199], [-7.514, 1.772, -13.957], [-10.002, 2.26, -12.708], [-0.351, 8.579, -12.342], [-4.414, 3.446, -11.965], [-4.272, 7.798, -12.011], [-8.546, 7.855, -11.977], [-8.354, 4.906, -11.927], [-0.244, 5.023, -11.998], [-10.791, 0.151, -10.66], [-10.701, 4.248, -10.674], [-6.373, 8.52, -10.582], [-2.195, 8.43, -10.494], [-2.239, 4.124, -10.503], [-6.344, 4.347, -10.383], [-10.604, 6.449, -9.009], [-10.631, 2.17, -8.941], [-6.351, 6.484, -8.897], [-6.376, 2.156, -8.949], [-2.14, 6.274, -8.948], [-2.118, 2.068, -8.92], [-8.495, 6.372, -7.501], [-8.495, 2.124, -7.501], [-4.247, 6.372, -7.501], [-4.247, 2.124, -7.501], [0.0, 6.372, -7.501], [0.0, 2.124, -7.501], [-8.495, 8.496, -6.048], [-8.495, 4.248, -6.048], [-4.247, 8.496, -6.048], [-4.247, 4.248, -6.048], [0.0, 0.0, -6.048], [0.0, 4.248, -6.048], [-10.618, 8.496, -4.501], [-10.618, 4.248, -4.501], [-6.371, 8.496, -4.501], [-6.371, 4.248, -4.501], [-2.124, 8.496, -4.501], [-2.124, 4.248, -4.501], [-10.618, 6.372, -2.952], [-10.618, 2.124, -2.952], [-6.371, 6.372, -2.952], [-6.371, 2.124, -2.952], [-2.124, 6.372, -2.952], [-2.124, 2.124, -2.952], [-8.495, 6.372, -1.5], [-8.495, 2.124, -1.5], [-4.247, 6.372, -1.5], [-4.247, 2.124, -1.5], [0.0, 6.372, -1.5], [0.0, 2.124, -1.5], [-8.495, 8.496, -0.047], [-8.495, 4.248, -0.047], [-4.247, 8.496, -0.047], [-4.247, 4.248, -0.047], [0.0, 0.0, -0.047], [0.0, 4.248, -0.047], [-10.618, 8.496, 1.5], [-10.618, 4.248, 1.5], [-6.371, 8.496, 1.5], [-6.371, 4.248, 1.5], [-2.124, 8.496, 1.5], [-2.124, 4.248, 1.5], [-10.618, 6.372, 3.048], [-10.618, 2.124, 3.048], [-6.371, 6.372, 3.048], [-6.371, 2.124, 3.048], [-2.124, 6.372, 3.048], [-2.124, 2.124, 3.048], [-8.495, 6.372, 4.501], [-8.495, 2.124, 4.501], [-4.247, 6.372, 4.501], [-4.247, 2.124, 4.501], [0.0, 6.372, 4.501], [0.0, 2.124, 4.501], [-8.495, 8.496, 5.954], [-8.495, 4.248, 5.954], [-4.247, 8.496, 5.954], [-4.247, 4.248, 5.954], [0.0, 0.0, 5.954], [0.0, 4.248, 5.954], [-10.618, 8.496, 7.501], [-10.618, 4.248, 7.501], [-6.371, 8.496, 7.501], [-6.371, 4.248, 7.501], [-2.124, 8.496, 7.501], [-2.124, 4.248, 7.501], [-10.679, 6.369, 9.079], [-10.611, 2.116, 8.997], [-6.36, 6.375, 9.086], [-6.407, 2.12, 8.996], [-2.076, 6.377, 9.079], [-2.109, 2.134, 8.984], [-4.26, 2.134, 10.377], [0.008, 2.151, 10.414], [-8.501, 2.04, 10.46], [-8.516, 6.22, 10.535], [-4.209, 6.493, 10.575], [-0.014, 6.403, 10.641], [-4.123, 4.231, 11.781], [-8.742, 8.402, 11.864], [-3.953, 0.188, 12.028], [-8.737, 4.07, 12.021], [-12.446, 4.119, 12.021], [-0.282, 0.208, 12.044], [-6.12, 4.151, 13.56], [-2.128, 3.149, 13.566], [-6.63, 0.179, 13.59], [-10.68, 1.313, 13.687], [-10.937, 6.268, 13.666], [-1.903, 6.712, 13.795], [-2.24, 0.704, 14.048], [-10.501, 3.771, 14.05], [-6.151, 6.378, 14.749], [-0.036, 2.188, 15.117], [-9.112, 7.914, 14.963], [-3.77, 5.097, 15.009], [-4.846, 2.143, 15.067], [-8.589, 5.213, 15.058], [-0.401, 4.886, 15.025], [-12.439, 7.978, 15.069], [-8.022, 2.359, 15.168], [-4.348, 7.992, 15.22], [-2.384, 2.636, 16.124], [-10.485, 1.967, 16.266], [-2.31, 7.374, 16.281], [-10.722, 5.601, 16.199], [-6.766, 4.452, 16.481], [-6.674, 8.54, 16.17], [-10.573, 8.002, 17.234], [-1.944, 4.975, 17.283], [-6.182, 2.161, 17.539], [-4.329, 3.929, 17.442], [-8.529, 1.019, 17.806], [-0.059, 6.711, 17.565], [-0.591, 0.886, 17.668], [-12.251, 3.756, 17.728], [-4.892, 6.496, 17.706], [-8.095, 6.607, 17.724], [-9.103, 3.712, 17.837], [-3.762, 0.884, 17.81], [-10.803, 1.44, 18.992], [-6.396, 4.253, 19.112], [-2.277, 7.027, 18.951], [-10.704, 5.852, 18.875], [-6.433, -0.047, 18.886], [-2.298, 2.929, 18.858], [-10.385, 3.655, 20.396], [-6.098, 6.426, 20.538], [-1.865, 0.763, 20.332], [-0.044, 2.623, 20.218], [-8.484, 5.426, 20.248], [-4.234, 8.201, 20.298], [-0.62, 5.192, 20.32], [-9.097, 8.01, 20.356], [-4.854, 2.309, 20.392], [-12.239, 7.976, 20.242], [-8.008, 2.288, 20.348], [-3.742, 5.103, 20.282], [-10.756, 5.966, 21.541], [-6.436, 8.794, 21.577], [-2.255, 3.061, 21.569], [-10.907, 1.45, 21.733], [-6.674, 4.223, 21.793], [-2.336, 7.048, 21.674]]}, "structure_relaxed_in_r2scan": {"lattice_angstrom": [[0.0, 8.496, 0.0], [-12.742, 0.0, 0.0], [-3.18, -0.405, 40.959]], "species": ["Ir", "Ir", "Ir", "Zr", "Zr", "Ir", "Zr", "Zr", "Zr", "Ir", "Ir", "Zr", "Ir", "Ir", "Ir", "Ir", "Ir", "Ir", "Ir", "Ir", "Zr", "Zr", "Zr", "Zr", "Ir", "Zr", "Zr", "Ir", "Ir", "Ir", "P", "P", "P", "P", "P", "P", "Zr", "In", "In", "In", "In", "In", "In", "As", "As", "As", "As", "As", "As", "In", "In", "In", "In", "In", "In", "P", "P", "P", "P", "P", "P", "In", "In", "In", "In", "In", "In", "As", "As", "As", "As", "As", "As", "In", "In", "In", "In", "In", "In", "P", "P", "P", "P", "P", "P", "In", "In", "In", "In", "In", "In", "As", "As", "As", "As", "As", "As", "In", "In", "In", "In", "In", "In", "P", "P", "P", "P", "P", "P", "In", "In", "In", "In", "In", "In", "As", "As", "As", "As", "As", "As", "In", "In", "In", "In", "In", "In", "P", "P", "P", "P", "P", "P", "In", "In", "In", "In", "In", "In", "As", "As", "As", "As", "As", "As", "Ir", "Ir", "Ir", "Ir", "Zr", "Zr", "Zr", "As", "Zr", "Zr", "Zr", "As", "Ir", "Ir", "Ir", "Ir", "Ir", "Ir", "Ir", "Ir", "Ir", "Ir", "Ir", "Ir", "Zr", "Zr", "Zr", "Zr", "Zr", "Zr", "Ir", "Ir", "Ir", "Ir", "Ir", "Ir", "Ir", "Ir", "Ir", "Ir", "Ir", "Ir", "Zr", "Zr", "Zr", "Zr", "Zr", "Zr", "Ir", "Ir", "Ir", "Ir", "Ir", "Ir"], "cartesian_positions_angstrom": [[-1.156, 4.034, -18.068], [-5.373, 1.233, -18.021], [-9.644, 6.91, -17.873], [-9.1, 4.088, -18.123], [-10.182, 1.176, -17.968], [-11.768, 5.445, -17.612], [-0.674, 1.245, -17.935], [-4.86, 6.871, -17.996], [-5.841, 3.995, -17.832], [-7.467, 8.29, -17.553], [-3.261, 2.644, -17.45], [-1.592, 6.852, -17.914], [-3.321, 0.148, -16.688], [-11.891, 3.1, -16.576], [-11.854, 7.858, -16.66], [-3.08, 5.098, -16.524], [-7.572, 5.804, -16.69], [-7.328, 2.224, -16.518], [-9.631, 2.57, -15.524], [-5.397, 5.508, -15.227], [-10.126, 5.322, -15.336], [-9.007, -0.11, -15.22], [-1.609, 2.783, -15.268], [-5.798, -0.111, -15.321], [-1.216, -0.039, -15.132], [-4.956, 2.886, -14.905], [-0.672, 5.842, -14.875], [-11.678, 1.204, -14.516], [-7.702, 4.084, -14.424], [-3.411, 7.017, -14.392], [-11.249, 7.408, -14.364], [-3.338, 0.865, -14.366], [-7.447, 6.373, -14.402], [-3.113, 4.723, -14.191], [-11.935, 3.596, -14.179], [-7.356, 1.733, -14.102], [-9.851, 2.333, -12.88], [-0.286, 8.349, -12.43], [-4.434, 3.549, -11.991], [-4.24, 7.9, -12.007], [-8.604, 7.803, -12.014], [-8.365, 4.97, -11.917], [-0.202, 5.035, -11.968], [-10.807, 0.105, -10.678], [-10.702, 4.201, -10.662], [-6.409, 8.515, -10.601], [-2.134, 8.483, -10.512], [-2.248, 4.187, -10.522], [-6.371, 4.3, -10.362], [-10.61, 6.422, -9.032], [-10.632, 2.127, -8.964], [-6.348, 6.47, -8.925], [-6.374, 2.109, -8.953], [-2.14, 6.326, -8.962], [-2.111, 2.12, -8.944], [-8.495, 6.372, -7.501], [-8.495, 2.124, -7.501], [-4.247, 6.372, -7.501], [-4.247, 2.124, -7.501], [0.0, 6.372, -7.501], [0.0, 2.124, -7.501], [-8.495, 8.496, -6.048], [-8.495, 4.248, -6.048], [-4.247, 8.496, -6.048], [-4.247, 4.248, -6.048], [0.0, 0.0, -6.048], [0.0, 4.248, -6.048], [-10.618, 8.496, -4.501], [-10.618, 4.248, -4.501], [-6.371, 8.496, -4.501], [-6.371, 4.248, -4.501], [-2.124, 8.496, -4.501], [-2.124, 4.248, -4.501], [-10.618, 6.372, -2.952], [-10.618, 2.124, -2.952], [-6.371, 6.372, -2.952], [-6.371, 2.124, -2.952], [-2.124, 6.372, -2.952], [-2.124, 2.124, -2.952], [-8.495, 6.372, -1.5], [-8.495, 2.124, -1.5], [-4.247, 6.372, -1.5], [-4.247, 2.124, -1.5], [0.0, 6.372, -1.5], [0.0, 2.124, -1.5], [-8.495, 8.496, -0.047], [-8.495, 4.248, -0.047], [-4.247, 8.496, -0.047], [-4.247, 4.248, -0.047], [0.0, 0.0, -0.047], [0.0, 4.248, -0.047], [-10.618, 8.496, 1.5], [-10.618, 4.248, 1.5], [-6.371, 8.496, 1.5], [-6.371, 4.248, 1.5], [-2.124, 8.496, 1.5], [-2.124, 4.248, 1.5], [-10.618, 6.372, 3.048], [-10.618, 2.124, 3.048], [-6.371, 6.372, 3.048], [-6.371, 2.124, 3.048], [-2.124, 6.372, 3.048], [-2.124, 2.124, 3.048], [-8.495, 6.372, 4.501], [-8.495, 2.124, 4.501], [-4.247, 6.372, 4.501], [-4.247, 2.124, 4.501], [0.0, 6.372, 4.501], [0.0, 2.124, 4.501], [-8.495, 8.496, 5.954], [-8.495, 4.248, 5.954], [-4.247, 8.496, 5.954], [-4.247, 4.248, 5.954], [0.0, 0.0, 5.954], [0.0, 4.248, 5.954], [-10.618, 8.496, 7.501], [-10.618, 4.248, 7.501], [-6.371, 8.496, 7.501], [-6.371, 4.248, 7.501], [-2.124, 8.496, 7.501], [-2.124, 4.248, 7.501], [-10.672, 6.369, 9.094], [-10.613, 2.118, 9.021], [-6.363, 6.373, 9.097], [-6.391, 2.121, 9.022], [-2.06, 6.376, 9.09], [-2.132, 2.131, 9.016], [-4.266, 2.136, 10.436], [-0.004, 2.162, 10.442], [-8.497, 2.05, 10.463], [-8.508, 6.234, 10.551], [-4.211, 6.491, 10.563], [-0.002, 6.416, 10.651], [-4.029, 4.268, 11.838], [-8.819, 8.414, 11.889], [-4.017, 0.142, 12.08], [-8.702, 4.08, 12.052], [-12.412, 4.141, 12.05], [-0.327, 0.215, 12.081], [-6.067, 4.106, 13.615], [-2.149, 3.139, 13.686], [-6.731, 0.345, 13.646], [-10.702, 1.318, 13.719], [-10.927, 6.29, 13.722], [-1.904, 6.644, 13.737], [-2.274, 0.659, 14.064], [-10.48, 3.794, 14.046], [-6.255, 6.452, 14.432], [-0.043, 2.187, 15.207], [-9.078, 7.922, 15.009], [-3.787, 5.064, 15.11], [-4.764, 2.088, 15.101], [-8.518, 5.237, 15.073], [-0.366, 4.915, 15.067], [-12.458, 7.982, 15.111], [-8.025, 2.397, 15.19], [-4.357, 7.849, 15.187], [-2.379, 2.559, 16.265], [-10.421, 1.907, 16.271], [-2.285, 7.298, 16.258], [-10.652, 5.602, 16.259], [-6.622, 4.59, 16.411], [-6.51, 8.444, 16.256], [-10.616, 7.997, 17.297], [-1.947, 4.923, 17.329], [-6.316, 2.238, 17.408], [-4.34, 3.858, 17.585], [-8.479, 0.883, 17.828], [-0.049, 6.632, 17.624], [-0.576, 0.828, 17.762], [-12.211, 3.722, 17.719], [-4.89, 6.48, 17.834], [-8.117, 6.614, 17.761], [-9.076, 3.676, 17.902], [-3.763, 0.842, 17.872], [-10.71, 1.475, 19.015], [-6.457, 4.264, 19.103], [-2.311, 7.073, 18.91], [-10.702, 5.867, 18.964], [-6.309, 0.117, 18.97], [-2.333, 3.012, 19.034], [-10.338, 3.678, 20.431], [-6.064, 6.469, 20.466], [-1.81, 0.782, 20.278], [0.011, 2.606, 20.195], [-8.476, 5.468, 20.301], [-4.161, 8.216, 20.475], [-0.572, 5.182, 20.274], [-9.05, 8.05, 20.411], [-4.826, 2.35, 20.432], [-12.167, 7.968, 20.336], [-7.964, 2.299, 20.42], [-3.693, 5.112, 20.334], [-10.734, 5.942, 21.626], [-6.425, 8.778, 21.632], [-2.122, 2.939, 21.717], [-10.813, 1.455, 21.738], [-6.593, 4.267, 21.775], [-2.11, 7.05, 21.592]]}}, {"contact_face": "(111)", "contact_strains_percent": [-2.4, -6.1], "area_angstrom2": 108.3, "formula": "As30In54Ir60P32Zr31", "electron_barrier_eV": 0.0, "hole_barrier_eV": 0.75, "interface_energy_J_per_m2": 0.57, "k_mesh": [4, 2, 1], "largest_force_eV_per_angstrom": 0.062, "relaxation_settled": true, "thickest_mixed_layer_angstrom": 1.1, "contact_atoms": 91, "contact_atoms_over_3.6_angstrom_from_the_semiconductors": 46, "structure_from_the_learned_potential": {"lattice_angstrom": [[0.0, 8.496, 0.0], [-12.742, -4.248, 0.0], [2.844, -1.536, 42.079]], "species": ["Zr", "Zr", "Zr", "Zr", "Zr", "Ir", "Ir", "Ir", "Ir", "Ir", "Zr", "Zr", "Zr", "Zr", "Zr", "P", "Ir", "P", "P", "Ir", "Ir", "P", "P", "Ir", "Ir", "Ir", "Ir", "Ir", "Ir", "Ir", "P", "P", "P", "In", "In", "In", "In", "In", "In", "As", "As", "As", "As", "As", "As", "In", "In", "In", "In", "In", "In", "P", "P", "P", "P", "P", "P", "In", "In", "In", "In", "In", "In", "As", "As", "As", "As", "As", "As", "In", "In", "In", "In", "In", "In", "P", "P", "P", "P", "P", "P", "In", "In", "In", "In", "In", "In", "As", "As", "As", "As", "As", "As", "In", "In", "In", "In", "In", "In", "P", "P", "P", "P", "P", "P", "In", "In", "In", "In", "In", "In", "As", "As", "As", "As", "As", "As", "In", "In", "In", "In", "In", "In", "P", "P", "P", "P", "P", "P", "In", "In", "In", "In", "In", "In", "Zr", "As", "Ir", "As", "As", "Ir", "Ir", "As", "Ir", "As", "Ir", "As", "Zr", "Zr", "Zr", "Zr", "Zr", "Ir", "Ir", "Ir", "Ir", "Ir", "Zr", "Zr", "Zr", "Zr", "Zr", "Ir", "Ir", "Ir", "Ir", "Ir", "Ir", "Ir", "Ir", "Ir", "Ir", "Ir", "Ir", "Ir", "Ir", "Ir", "Zr", "Zr", "Zr", "Zr", "Zr", "Ir", "Ir", "Ir", "Ir", "Ir", "Zr", "Zr", "Zr", "Zr", "Zr", "Ir", "Ir", "Ir", "Ir", "Ir", "Ir", "Ir", "Ir", "Ir", "Ir", "Ir", "Ir", "Ir", "Ir", "Ir"], "cartesian_positions_angstrom": [[-8.146, 3.402, -17.661], [-10.706, -0.845, -17.645], [-0.539, 7.675, -17.587], [-5.551, -0.746, -17.601], [-3.071, 3.445, -17.566], [-5.638, 5.116, -17.0], [-0.459, 5.027, -16.977], [-3.09, 0.798, -16.966], [-10.676, -3.492, -16.917], [-8.054, 0.823, -16.881], [-10.725, 1.983, -16.547], [-8.091, -2.158, -16.488], [-0.457, 2.024, -16.324], [-5.643, 2.068, -16.304], [-3.03, 6.337, -16.222], [-7.071, 3.994, -15.158], [-2.136, 3.955, -15.039], [-10.751, -2.111, -15.006], [-5.322, 6.478, -14.932], [-1.536, -0.2, -14.915], [-9.562, -0.055, -14.901], [-0.607, 6.069, -14.883], [-2.748, 1.797, -14.851], [-6.967, -0.465, -14.755], [-11.683, 3.619, -14.738], [-4.362, 0.13, -14.674], [-12.227, -0.337, -14.68], [-4.818, 4.262, -14.606], [-9.173, 4.696, -14.511], [-7.952, 2.058, -14.113], [-10.344, 1.939, -13.797], [-8.469, -1.77, -13.604], [-5.52, 2.091, -13.586], [-0.087, 0.059, -12.345], [-12.632, -0.351, -12.105], [-4.233, 4.259, -12.079], [-4.293, 0.049, -12.047], [-8.47, 3.89, -12.025], [-8.388, 0.371, -11.962], [-2.061, 4.235, -10.579], [-2.096, 0.041, -10.572], [-10.7, 4.248, -10.606], [-10.573, 0.02, -10.483], [-6.358, 4.262, -10.48], [-6.319, -0.01, -10.397], [-10.599, -2.149, -8.977], [-10.642, 2.17, -8.96], [-6.388, -2.146, -8.908], [-6.363, 2.154, -8.912], [-2.113, 6.388, -8.974], [-2.125, 2.136, -8.943], [-8.495, -2.124, -7.501], [-8.495, 2.124, -7.501], [-4.247, 6.372, -7.501], [-4.247, 2.124, -7.501], [0.0, 6.372, -7.501], [0.0, 2.124, -7.501], [-8.495, 0.0, -6.048], [-8.495, 4.248, -6.048], [-4.247, 0.0, -6.048], [-4.247, 4.248, -6.048], [0.0, 0.0, -6.048], [0.0, 4.248, -6.048], [-10.618, 0.0, -4.501], [-10.618, 4.248, -4.501], [-6.371, 0.0, -4.501], [-6.371, 4.248, -4.501], [-2.124, 0.0, -4.501], [-2.124, 4.248, -4.501], [-10.618, -2.124, -2.952], [-10.618, 2.124, -2.952], [-6.371, -2.124, -2.952], [-6.371, 2.124, -2.952], [-2.124, 6.372, -2.952], [-2.124, 2.124, -2.952], [-8.495, -2.124, -1.5], [-8.495, 2.124, -1.5], [-4.247, 6.372, -1.5], [-4.247, 2.124, -1.5], [0.0, 6.372, -1.5], [0.0, 2.124, -1.5], [-8.495, 0.0, -0.047], [-8.495, 4.248, -0.047], [-4.247, 0.0, -0.047], [-4.247, 4.248, -0.047], [0.0, 0.0, -0.047], [0.0, 4.248, -0.047], [-10.618, 0.0, 1.5], [-10.618, 4.248, 1.5], [-6.371, 0.0, 1.5], [-6.371, 4.248, 1.5], [-2.124, 0.0, 1.5], [-2.124, 4.248, 1.5], [-10.618, -2.124, 3.048], [-10.618, 2.124, 3.048], [-6.371, -2.124, 3.048], [-6.371, 2.124, 3.048], [-2.124, 6.372, 3.048], [-2.124, 2.124, 3.048], [-8.495, -2.124, 4.501], [-8.495, 2.124, 4.501], [-4.247, 6.372, 4.501], [-4.247, 2.124, 4.501], [0.0, 6.372, 4.501], [0.0, 2.124, 4.501], [-8.495, 0.0, 5.954], [-8.495, 4.248, 5.954], [-4.247, 0.0, 5.954], [-4.247, 4.248, 5.954], [0.0, 0.0, 5.954], [0.0, 4.248, 5.954], [-10.618, 0.0, 7.501], [-10.618, 4.248, 7.501], [-6.371, 0.0, 7.501], [-6.371, 4.248, 7.501], [-2.124, 0.0, 7.501], [-2.124, 4.248, 7.501], [-10.584, -2.105, 9.108], [-10.664, 2.11, 8.987], [-6.438, -2.126, 9.098], [-6.191, 2.122, 8.994], [-2.196, 6.367, 9.03], [-2.104, 2.138, 9.033], [-8.411, 2.046, 10.242], [-12.767, 2.122, 10.436], [-0.004, 2.342, 10.498], [-4.312, 6.256, 10.511], [-4.17, 2.01, 10.565], [-8.519, -2.09, 10.757], [-0.184, 0.092, 11.627], [-8.635, 4.023, 11.736], [-4.413, -0.18, 12.038], [-4.061, 4.127, 12.044], [-0.222, 4.434, 12.206], [-8.39, 0.643, 12.348], [-8.956, -2.09, 13.609], [-2.259, 7.099, 13.824], [-2.332, 4.668, 13.977], [-11.482, 2.685, 14.051], [-6.507, 2.823, 13.993], [-10.543, 0.348, 14.023], [-9.028, 3.047, 14.16], [-11.512, -1.909, 14.218], [-5.749, 0.471, 14.214], [-6.36, -1.86, 14.183], [-0.404, 0.287, 14.217], [-2.01, 2.322, 14.35], [-4.918, 4.71, 15.284], [-3.278, 0.399, 15.574], [-0.225, 4.681, 15.6], [-8.081, 0.506, 15.574], [-10.576, 4.648, 15.894], [-8.014, -2.207, 16.133], [-2.756, 6.235, 16.18], [-5.417, 2.196, 16.201], [-0.257, 2.083, 16.253], [-10.447, 1.977, 16.262], [-7.874, 3.386, 16.751], [-10.534, -0.953, 16.884], [-0.523, 7.589, 16.867], [-5.626, -1.021, 16.888], [-2.882, 3.237, 16.93], [-1.751, 1.236, 18.237], [-11.982, 1.271, 18.212], [-6.884, 1.29, 18.176], [-4.314, 5.479, 18.137], [-9.374, -3.003, 18.237], [-11.924, -3.357, 18.412], [-9.405, 0.886, 18.451], [-4.299, 0.913, 18.278], [-1.75, 5.149, 18.452], [-6.814, 5.169, 18.415], [-0.139, 3.188, 18.731], [-10.33, 3.174, 18.71], [-5.244, 3.189, 18.741], [-2.751, 7.427, 18.693], [-7.781, -1.048, 18.699], [-10.509, -0.983, 20.105], [-7.952, 3.288, 20.056], [-2.844, 3.283, 20.129], [-0.3, 7.522, 20.068], [-5.385, -0.936, 20.084], [-2.82, 0.649, 20.649], [-0.217, 4.892, 20.687], [-7.842, 0.636, 20.663], [-5.316, 4.936, 20.666], [-10.397, 4.87, 20.685], [-0.324, 1.868, 21.276], [-10.51, 1.875, 21.267], [-5.427, 1.9, 21.246], [-2.863, 6.14, 21.249], [-7.957, -2.355, 21.244], [-4.223, -0.143, 22.7], [-1.683, 4.097, 22.703], [-9.324, -0.18, 22.676], [-6.784, 4.12, 22.702], [-11.866, 4.062, 22.692], [-1.633, -0.492, 22.757], [-11.848, -0.529, 22.821], [-6.738, -0.508, 22.838], [-4.205, 3.745, 22.778], [-9.3, 3.719, 22.845], [-2.629, 1.774, 23.202], [-0.078, 5.997, 23.213], [-7.712, 1.778, 23.15], [-5.144, 6.042, 23.197], [-10.284, -2.508, 23.197]]}, "structure_relaxed_in_r2scan": {"lattice_angstrom": [[0.0, 8.496, 0.0], [-12.742, -4.248, 0.0], [2.915, -1.528, 42.174]], "species": ["Zr", "Zr", "Zr", "Zr", "Zr", "Ir", "Ir", "Ir", "Ir", "Ir", "Zr", "Zr", "Zr", "Zr", "Zr", "P", "Ir", "P", "P", "Ir", "Ir", "P", "P", "Ir", "Ir", "Ir", "Ir", "Ir", "Ir", "Ir", "P", "P", "P", "In", "In", "In", "In", "In", "In", "As", "As", "As", "As", "As", "As", "In", "In", "In", "In", "In", "In", "P", "P", "P", "P", "P", "P", "In", "In", "In", "In", "In", "In", "As", "As", "As", "As", "As", "As", "In", "In", "In", "In", "In", "In", "P", "P", "P", "P", "P", "P", "In", "In", "In", "In", "In", "In", "As", "As", "As", "As", "As", "As", "In", "In", "In", "In", "In", "In", "P", "P", "P", "P", "P", "P", "In", "In", "In", "In", "In", "In", "As", "As", "As", "As", "As", "As", "In", "In", "In", "In", "In", "In", "P", "P", "P", "P", "P", "P", "In", "In", "In", "In", "In", "In", "Zr", "As", "Ir", "As", "As", "Ir", "Ir", "As", "Ir", "As", "Ir", "As", "Zr", "Zr", "Zr", "Zr", "Zr", "Ir", "Ir", "Ir", "Ir", "Ir", "Zr", "Zr", "Zr", "Zr", "Zr", "Ir", "Ir", "Ir", "Ir", "Ir", "Ir", "Ir", "Ir", "Ir", "Ir", "Ir", "Ir", "Ir", "Ir", "Ir", "Zr", "Zr", "Zr", "Zr", "Zr", "Ir", "Ir", "Ir", "Ir", "Ir", "Zr", "Zr", "Zr", "Zr", "Zr", "Ir", "Ir", "Ir", "Ir", "Ir", "Ir", "Ir", "Ir", "Ir", "Ir", "Ir", "Ir", "Ir", "Ir", "Ir"], "cartesian_positions_angstrom": [[-8.194, 3.335, -17.699], [-10.742, -0.897, -17.715], [-0.604, 7.62, -17.618], [-5.57, -0.777, -17.596], [-3.086, 3.382, -17.548], [-5.665, 5.071, -17.043], [-0.57, 4.969, -17.053], [-3.15, 0.753, -17.037], [-10.668, -3.535, -16.964], [-8.145, 0.794, -16.974], [-10.83, 1.884, -16.591], [-8.126, -2.212, -16.512], [-0.436, 1.939, -16.32], [-5.72, 2.038, -16.252], [-3.077, 6.246, -16.145], [-7.147, 4.011, -15.201], [-2.212, 3.893, -15.053], [-10.738, -2.104, -15.075], [-5.378, 6.476, -14.978], [-1.566, -0.278, -14.987], [-9.622, -0.028, -14.931], [-0.608, 5.983, -14.967], [-2.758, 1.713, -14.954], [-6.999, -0.48, -14.848], [-11.743, 3.58, -14.797], [-4.392, 0.116, -14.683], [-12.29, -0.418, -14.722], [-4.893, 4.28, -14.619], [-9.252, 4.718, -14.475], [-7.871, 1.998, -14.122], [-10.218, 2.053, -13.904], [-8.508, -1.734, -13.615], [-5.498, 2.085, -13.584], [-0.066, 0.022, -12.378], [-12.613, -0.243, -12.143], [-4.215, 4.242, -12.105], [-4.293, 0.01, -12.05], [-8.45, 3.897, -12.035], [-8.428, 0.353, -11.975], [-2.052, 4.231, -10.582], [-2.086, 0.021, -10.584], [-10.689, 4.246, -10.605], [-10.586, 0.037, -10.465], [-6.34, 4.254, -10.496], [-6.34, -0.024, -10.417], [-10.601, -2.151, -8.984], [-10.644, 2.184, -8.955], [-6.387, -2.155, -8.922], [-6.36, 2.138, -8.936], [-2.116, 6.375, -8.99], [-2.12, 2.124, -8.965], [-8.495, -2.124, -7.501], [-8.495, 2.124, -7.501], [-4.247, 6.372, -7.501], [-4.247, 2.124, -7.501], [0.0, 6.372, -7.501], [0.0, 2.124, -7.501], [-8.495, 0.0, -6.048], [-8.495, 4.248, -6.048], [-4.247, 0.0, -6.048], [-4.247, 4.248, -6.048], [0.0, 0.0, -6.048], [0.0, 4.248, -6.048], [-10.618, 0.0, -4.501], [-10.618, 4.248, -4.501], [-6.371, 0.0, -4.501], [-6.371, 4.248, -4.501], [-2.124, 0.0, -4.501], [-2.124, 4.248, -4.501], [-10.618, -2.124, -2.952], [-10.618, 2.124, -2.952], [-6.371, -2.124, -2.952], [-6.371, 2.124, -2.952], [-2.124, 6.372, -2.952], [-2.124, 2.124, -2.952], [-8.495, -2.124, -1.5], [-8.495, 2.124, -1.5], [-4.247, 6.372, -1.5], [-4.247, 2.124, -1.5], [0.0, 6.372, -1.5], [0.0, 2.124, -1.5], [-8.495, 0.0, -0.047], [-8.495, 4.248, -0.047], [-4.247, 0.0, -0.047], [-4.247, 4.248, -0.047], [0.0, 0.0, -0.047], [0.0, 4.248, -0.047], [-10.618, 0.0, 1.5], [-10.618, 4.248, 1.5], [-6.371, 0.0, 1.5], [-6.371, 4.248, 1.5], [-2.124, 0.0, 1.5], [-2.124, 4.248, 1.5], [-10.618, -2.124, 3.048], [-10.618, 2.124, 3.048], [-6.371, -2.124, 3.048], [-6.371, 2.124, 3.048], [-2.124, 6.372, 3.048], [-2.124, 2.124, 3.048], [-8.495, -2.124, 4.501], [-8.495, 2.124, 4.501], [-4.247, 6.372, 4.501], [-4.247, 2.124, 4.501], [0.0, 6.372, 4.501], [0.0, 2.124, 4.501], [-8.495, 0.0, 5.954], [-8.495, 4.248, 5.954], [-4.247, 0.0, 5.954], [-4.247, 4.248, 5.954], [0.0, 0.0, 5.954], [0.0, 4.248, 5.954], [-10.618, 0.0, 7.501], [-10.618, 4.248, 7.501], [-6.371, 0.0, 7.501], [-6.371, 4.248, 7.501], [-2.124, 0.0, 7.501], [-2.124, 4.248, 7.501], [-10.58, -2.101, 9.128], [-10.671, 2.107, 9.004], [-6.423, -2.122, 9.119], [-6.201, 2.117, 9.012], [-2.208, 6.371, 9.045], [-2.112, 2.141, 9.039], [-8.425, 1.924, 10.288], [-12.779, 2.114, 10.451], [-0.013, 2.369, 10.498], [-4.303, 6.329, 10.541], [-4.172, 2.07, 10.562], [-8.504, -2.086, 10.779], [-0.21, 0.112, 11.617], [-8.634, 3.981, 11.656], [-4.439, -0.078, 12.079], [-4.077, 4.189, 12.063], [-0.221, 4.446, 12.268], [-8.361, 0.613, 12.478], [-8.971, -2.235, 13.619], [-2.235, 7.042, 13.872], [-2.36, 4.626, 14.042], [-11.412, 2.691, 14.039], [-6.564, 2.867, 14.054], [-10.615, 0.304, 14.125], [-9.041, 3.214, 14.164], [-11.537, -1.96, 14.218], [-5.896, 0.487, 14.203], [-6.398, -1.875, 14.195], [-0.41, 0.231, 14.226], [-1.942, 2.295, 14.406], [-4.912, 4.686, 15.168], [-3.38, 0.375, 15.446], [-0.264, 4.651, 15.676], [-8.173, 0.416, 15.628], [-10.632, 4.651, 15.967], [-8.022, -2.271, 16.168], [-2.816, 6.234, 16.212], [-5.457, 2.131, 16.227], [-0.243, 2.05, 16.305], [-10.454, 2.017, 16.286], [-7.887, 3.326, 16.803], [-10.542, -0.976, 16.887], [-0.575, 7.58, 16.836], [-5.637, -1.098, 16.887], [-2.946, 3.188, 16.882], [-1.799, 1.15, 18.21], [-12.008, 1.205, 18.184], [-6.89, 1.22, 18.213], [-4.348, 5.395, 18.122], [-9.406, -3.082, 18.251], [-11.942, -3.372, 18.511], [-9.417, 0.856, 18.468], [-4.311, 0.857, 18.294], [-1.763, 5.133, 18.416], [-6.838, 5.13, 18.512], [-0.227, 3.139, 18.784], [-10.397, 3.115, 18.773], [-5.261, 3.125, 18.794], [-2.81, 7.36, 18.769], [-7.825, -1.104, 18.735], [-10.536, -1.037, 20.129], [-7.938, 3.192, 20.121], [-2.806, 3.215, 20.154], [-0.297, 7.442, 20.084], [-5.362, -1.018, 20.137], [-2.814, 0.606, 20.675], [-0.243, 4.84, 20.711], [-7.868, 0.561, 20.69], [-5.278, 4.857, 20.71], [-10.392, 4.795, 20.728], [-0.264, 1.765, 21.3], [-10.469, 1.784, 21.294], [-5.37, 1.814, 21.274], [-2.811, 6.067, 21.286], [-7.931, -2.449, 21.217], [-4.125, -0.253, 22.765], [-1.618, 3.954, 22.744], [-9.245, -0.321, 22.742], [-6.708, 4.005, 22.724], [-11.787, 3.894, 22.733], [-1.54, -0.519, 22.742], [-11.766, -0.569, 22.77], [-6.652, -0.571, 22.786], [-4.13, 3.671, 22.798], [-9.205, 3.689, 22.846], [-2.596, 1.678, 23.324], [-0.104, 5.881, 23.309], [-7.714, 1.674, 23.226], [-5.118, 5.953, 23.277], [-10.314, -2.622, 23.281]]}}], "notes_on_the_results": {"notes": ["in cells 1 and 2 the two interfaces together are rich in the semiconductor's anions, as the search could choose among a face's endings and add atoms; a real contact with fewer to draw on could have another barrier", "at electron barriers under 0.10 eV the Fermi level is inside r²SCAN's own conduction band, whose electrons may hold the barrier up", "in 1 of its 2 cells the two crystals have mixed, so the interface isn't abrupt: the barrier there is that of the mixed layer found, and not of the contact's own crystal and face, and the interface energy includes the heat of that reaction, as far as this thin cell and short search let it go", "the search could add or remove atoms at the chemical potentials given, as if from a reservoir, and the interface energy includes what that gained; had the two crystals been their only source, with pure elements left over or the alloy's proportions shifted, the same cells would give 0.98 J/m², or less if those elements reacted in turn", "along (001) this ordered alloy is a stack of pure planes, and the search tried only three of each face's four endings, so which parent compound's layer meets the contact, and a surplus of up to a plane, may come from that limit or from only a slight preference"]}, "run_times": ["structure search with the learned potential PET-MAD, 2 runs (199 to 207 atoms): 704 to 1,229 s each on 16 vCPUs (AMD EPYC, Intel Xeon).", "r²SCAN relaxation in our DFT code, 2 runs (199 to 207 atoms): 634 to 725 s each on 60 vCPUs (Intel Xeon).", "r²SCAN single point in our DFT code (199 atoms): 846 s on 60 vCPUs (Intel Xeon).", "r²SCAN single point in our DFT code (207 atoms): 399 s on 60 vCPUs (Intel Xeon)."]}